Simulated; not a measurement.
{"step": "Zn(C2H5)(acac)* → Zn(C2H5)* + acac*", "abbreviations": {"acac": "acetylacetonate, C5H7O2"}, "face": "Ru(0001)", "about": "Part of a network of reactions for the thermal atomic layer deposition of Ru on itself. The slab was cut from the crystal at rev-vdW-DF2's lattice (a = 2.711, c = 4.276 Å), and is 6.4 Å thick, with its lowest 50% of atoms held. In rev-vdW-DF2's tests of this slab with Cl, CO and an adatom, a finer k-mesh than the energies' moved an energy of adsorption by up to 0.01 eV (0.5%), a wider cell (where the site was the same) by 0.01 eV (0.6%), and more held layers by 0.07 eV (3.3%), where the percentages are of those energies' mean size.", "method": "Plane-wave PAW DFT in our DFT code. rev-vdW-DF2 made the structures and vibrations, from starts that learned potentials proposed, and r²SCAN+rVV10, optB88-vdW and RPBE are single points on those structures. optB88-vdW is close kin to rev-vdW-DF2, so their agreement shows little, and RPBE has no dispersion, so it binds large fragments too weakly. A star marks what is adsorbed. Each fragment is alone in its cell on a clean face, where a film that grows is crowded and rough. Energies are electronic, with no zero-point energy unless they say so. The slab is Ru100, with its lowest 50 atoms held, in a cell of 1.59 nm² by 25 Å, with a dipole correction. Its k-mesh is 2×2 shifted for structures and 3×3 shifted for energies, which are extrapolated from a Gaussian smearing of 0.2 eV. Each energy had a search for lower electronic states. rev-vdW-DF2's also tested for a magnet, and the other methods have spin only where it found one. Wavenumbers are with the slab held still, so by the reduced mass the stretch of a bond to one of its atoms is too low, by up to about half where that atom is much the lighter. Reactants and products are each at their lowest found, and apart, from runs that aren't among those timed here. Free molecules and solids were relaxed in rev-vdW-DF2 too, in cells and meshes of their own, and each method has one cutoff for them and the slab. Atoms count as bonded within 1.22 times the sum of their covalent radii plus 0.1 Å, and hollows of different stacking aren't told apart.", "search": "The learned potential PET-MAD began 32 scans, and refined the lowest, which it also tried at 24 other places. Another learned potential climbed from 32 copies of the lowest tops. DFT tried 4 of the lowest paths, and a lower one may exist. Moves between sites and conformers are taken to be faster than the step. One calculator jumped between all these structures, which is the likely cause of any warning on its trajectory's energy.", "known_errors": ["Against 15 barriers of small molecules on Ru, Rh, Ir and NiAl, derived from measurements (three are those of functionals that match molecular beams, one of them RPBE), the mean absolute error was 0.41 eV (46% of the mean size) in rev-vdW-DF2, 0.50 (55%) in r²SCAN+rVV10, 0.35 (39%) in optB88-vdW and 0.16 (18%) in RPBE. On average rev-vdW-DF2 put the 7 from the gas 0.56 eV (77%) too low, the 5 splittings on the surface 0.29 eV (31%) too low and the 3 recombinations 0.28 eV (22%) too high. In rev-vdW-DF2, 29 differences between them of over 0.2 eV (0.87 on average) were 58% off, and 86% had the right sign. So rev-vdW-DF2 missed our pass mark (0.2 eV and 25%, with differences under 50% off and 85% right in sign). RPBE met it. Trends between faces are barely tested. No measured case had a halogen, a precursor or a large ligand, or was on Mo or a silicide.", "In all 26 whole reactions that were checked against tabulated enthalpies (of metal halides, carbonyls and RuO₄), all four methods put the way from the gaseous precursor to the film too far uphill, by a mean 1.6 to 1.9 eV a molecule (47% to 57% of the mean size). Their spread doesn't show this error, and how it's shared among the steps is unknown.", "A random 162 steps were searched again on PET-MAD alone, about three times as hard and from another seed. In rev-vdW-DF2 its top was over 0.1 eV lower (about 14% of a typical barrier) in 24, and that much higher in 11. Only 10 of the lower ones were converged saddles that lead to the products, and those were at most 0.5 eV lower.", "As a test of the program alone, VASP made r²SCAN+rVV10 single points on the same structures for 1099 steps of smaller fragments without spin. Its barriers differed from our DFT code's by a mean 0.004 eV (0.6% of their mean size), and by at most 0.03."], "outcome": "The top is a saddle that was converged on DFT's forces, with a negative curvature along its mode. DFT relaxations from its two sides gave the structures before and after it. Those could stop at 0.05 eV/Å, so either may be a shelf and no true minimum.", "top_above_the_reactants_eV": {"rev-vdW-DF2": 0.11, "r²SCAN+rVV10": 0.21, "optB88-vdW": 0.09, "RPBE": -0.05, "range": "0.26 eV, 226% of their mean size (0.12 eV without RPBE)"}, "top_above_the_free_molecule_eV": {"rev-vdW-DF2": -2.48, "r²SCAN+rVV10": -3.03, "optB88-vdW": -2.38, "RPBE": 0.0, "range": "3.03 eV, 154% of their mean size (0.65 eV without RPBE)", "signs": "too near zero to tell"}, "reaction_energy_eV": {"rev-vdW-DF2": -0.2, "r²SCAN+rVV10": 0.06, "optB88-vdW": -0.24, "RPBE": -0.55, "range": "0.61 eV, 232% of their mean size (0.30 eV without RPBE)", "signs": "differ"}, "rates": {"about": "By transition-state theory, at kT/h over the highest in free energy of the top and the two sides, with no tunnelling, diffusion or count of equivalent paths. Where two fragments meet, a constant is per site, and is to be multiplied by both coverages. The adsorbate's atoms vibrate harmonically on a rigid slab, with imaginary modes and those under 50 cm⁻¹ raised to that, which understates the entropy of what is loosely bound.", "°C": [200, 300, 400], "forward": {"rev-vdW-DF2_zero_point_change_to_the_top_eV": 0.0, "rev-vdW-DF2_prefactor_over_the_top_at_300_°C_per_s": "5.8e+12", "log10_rate_constant_per_s": {"rev-vdW-DF2": [11.6, 11.8, 12.0], "r²SCAN+rVV10": [10.5, 10.9, 11.2], "optB88-vdW": [11.8, 12.0, 12.1], "RPBE": [13.0, 13.1, 13.1], "range": [2.5, 2.2, 1.9], "range_without_RPBE": [1.3, 1.1, 0.9]}}, "backward": {"rev-vdW-DF2_zero_point_change_to_the_top_eV": -0.06, "rev-vdW-DF2_prefactor_over_the_top_at_300_°C_per_s": "1.8e+12", "log10_rate_constant_per_s": {"rev-vdW-DF2": [9.6, 10.1, 10.4], "r²SCAN+rVV10": [11.3, 11.5, 11.6], "optB88-vdW": [9.4, 9.9, 10.2], "RPBE": [7.3, 8.3, 9.0], "range": [4.0, 3.2, 2.6], "range_without_RPBE": [1.9, 1.6, 1.4]}}, "from_the_gas": {"about": "Of an ideal gas that is trapped at every collision, and then either leaves or takes this step, on 15 sites a nm².", "collisions_per_site_and_s_at_10_Pa": [5800.0, 5300.0, 4900.0], "log10_chance_per_collision": {"rev-vdW-DF2": [0.0, 0.0, 0.0], "r²SCAN+rVV10": [0.0, 0.0, 0.0], "optB88-vdW": [0.0, 0.0, 0.0], "RPBE": [-7.0, -7.0, -6.8], "range": [7.0, 7.0, 6.8], "range_without_RPBE": [0.0, 0.0, 0.0]}}}, "in_rev-vdW-DF2": {"apart": {"Zn(C2H5)(acac)*": "Zn to 3 Ru; H to 1 Ru (×2); O to 1 Ru (×2); C to 1 Ru", "Zn(C2H5)*": "Zn to 3 Ru", "acac*": "C to 1 Ru (×2); O to 2 Ru (×2); C to 2 Ru"}, "along_the_path": {"before": {"eV_against_the_top_on_the_structures_mesh": -0.05, "parting_Zn1–O14_Å": 2.15, "bonded": "Zn to 3 Ru; H to 1 Ru (×2); O to 1 Ru (×2); C to 1 Ru"}, "top": {"eV_against_the_top_on_the_structures_mesh": 0.0, "parting_Zn1–O14_Å": 2.25, "bonded": "Zn to 2 Ru; H to 1 Ru (×2); O to 1 Ru (×2); C to 1 Ru"}, "after": {"eV_against_the_top_on_the_structures_mesh": -0.19, "parting_Zn1–O14_Å": 3.37, "bonded": "Zn to 3 Ru; H to 1 Ru (×2); O to 1 Ru (×2); C to 1 Ru"}}, "at_the_top": {"bonds_to_the_slab_Å": {"Zn1–Ru(s)": [2.53, 3.0], "H11–Ru(s)": [1.93], "O14–Ru(s)": [2.1], "C15–Ru(s)": [2.2], "H19–Ru(s)": [1.94], "O22–Ru(s)": [2.08]}, "own_bonds_Å": {"Zn1–C2": 1.98, "C2–C5": 1.53, "C9–H11": 1.16, "C9–C13": 1.5, "Zn1–O14": 2.25, "C13–O14": 1.32, "C13–C15": 1.44, "C15–C17": 1.44, "C17–C18": 1.5, "C18–H19": 1.16, "C17–O22": 1.31}, "bader_charge_e": -0.47, "bader_charges_e": {"Zn1": 0.66, "C2": -0.25, "C5": 0.04, "C9": -0.04, "C13": 0.62, "O14": -1.11, "C15": -0.12, "C17": 0.66, "C18": -0.05, "O22": -1.08}, "work_function_eV": {"clean": 5.29, "with_it": 4.58}, "d_band_centre_of_the_bonded_atoms_when_clean_eV": -1.46, "largest_move_of_a_slab_atom_Å": 0.08, "wavenumbers_cm-1": "34i 26 44 55 65 77 113 128 147 166 181 213 229 238 246 252 309 322 336 367 406 464 490 504 576 608 610 783 861 887 894 925 945 953 984 991 996 1114 1119 1169 1208 1245 1264 1315 1332 1354 1381 1385 1405 1416 1443 1444 1491 1501 2215 2283 2912 2942 2943 2946 2962 2982 3002 3048 3050 3065", "structure_Å": "Zn1 0.00 0.00 2.35; C2 0.03 -0.26 4.31; H3 -0.99 -0.58 4.58; H4 0.70 -1.11 4.50; C5 0.46 0.99 5.06; H6 -0.21 1.84 4.86; H7 0.46 0.83 6.15; H8 1.48 1.30 4.78; C9 -1.89 4.15 2.61; H10 -2.41 3.61 3.42; H11 -2.78 4.22 1.86; H12 -1.64 5.17 2.91; C13 -0.71 3.34 2.18; O14 -0.92 2.04 2.09; C15 0.60 3.94 2.23; H16 0.64 4.95 2.65; C17 1.85 3.23 2.19; C18 3.09 3.97 2.62; H19 3.98 3.97 1.89; H20 2.90 5.01 2.93; H21 3.56 3.40 3.44; O22 1.95 1.93 2.09; Ru(s) 0.64 -0.64 -0.02; Ru(s) -0.76 1.73 0.01; Ru(s) -2.13 4.14 0.05; Ru(s) 0.62 4.14 0.04; Ru(s) 3.38 4.13 0.04; Ru(s) 1.99 1.72 0.02"}}, "notes": ["Whatever has over nine atoms other than H is in a wider cell than the rest. Each energy is taken against its own cell's clean slab.", "No barrier was sought between the gas and its adsorbed state.", "In RPBE the top lies below the reactants or the products, so the barrier is only the rise to the higher of those."], "run_times": ["a search for a fragment's poses with the learned potential PET-MAD (122 atoms): 1,892 s on 16 vCPUs (Intel Xeon).", "a search for a step's saddles with the learned potential PET-MAD (122 atoms): 3,623 s on 16 vCPUs (Intel Xeon).", "rev-vdW-DF2 search for a saddle and its ends in our DFT code, with the learned potential PET-MAD choosing the steps, 2 runs (122 atoms): 1,018 to 6,531 s each on 16 vCPUs (AMD EPYC, Intel Xeon).", "rev-vdW-DF2 relaxation of a slab in our DFT code (100 atoms): 82 s on 16 vCPUs (AMD EPYC).", "rev-vdW-DF2 single point on a slab in our DFT code, with a search for lower electronic states, 2 runs (100 atoms): 47 to 779 s each on 16 vCPUs (AMD EPYC).", "r²SCAN+rVV10 single point on a slab in our DFT code, with a search for lower electronic states, 2 runs (100 to 122 atoms): 266 to 558 s each on 16 vCPUs (AMD EPYC, Intel Xeon).", "optB88-vdW single point on a slab in our DFT code, with a search for lower electronic states, 2 runs (100 to 122 atoms): 78 to 276 s each on 16 vCPUs (AMD EPYC, Intel Xeon).", "RPBE single point on a slab in our DFT code, with a search for lower electronic states, 2 runs (100 to 122 atoms): 54 to 183 s each on 16 vCPUs (AMD EPYC, Intel Xeon).", "searches for saddles and their ends with a learned potential, and not DFT (122 atoms): 44 s on one shared H100.", "a run of our DFT code that needed more memory (122 atoms): 1,022 s on 16 vCPUs (AMD EPYC).", "rev-vdW-DF2 single point on a slab in our DFT code, with a search for lower electronic states (122 atoms): 515 s on 32 vCPUs (Intel Xeon).", "rev-vdW-DF2 force constants of an adsorbate by finite differences in our DFT code, 4 runs (122 atoms): 1,431 to 2,331 s each on 16 vCPUs (AMD EPYC, Intel Xeon)."]}